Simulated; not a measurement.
{"formula": "Rb4Dy3ScSe8", "space_group": "R-3m", "property": "refractive index and optical absorption", "method": {"name": "r²SCAN+rVV10 by independent particles, moved to HSE06's gap, without excitons, local fields, phonons or spin–orbit coupling", "program": "our DFT code", "known_error": "We have no test with 4f electrons held in the core, and in our tests on 54 other crystals with direct gaps over 1.2 eV, it missed the refractive index measured below the gap by 3% on average."}, "notes": ["The 4f electrons of Dy are held in the core, so every transition from or to them is missing, and the real crystal can absorb light below these onsets.", "The onsets share the error of HSE06's gap. In our tests on six semiconductors with 4f electrons in the core, HSE06's gap was narrower than the measured one, mostly an edge of absorption, by 0.35 eV on average and by up to 0.6.", "The remaining notes are on the crystal's structure and ground state.", "Dy is calculated as trivalent, with its 4f electrons held in the core, so their moment and levels are left out. Its PAW file is pslibrary's, regenerated with an added f projector that was set by agreement with VASP.", "The gap in r²SCAN+rVV10 is usually too narrow, but the 4f levels that are left out, above all Pr's and Tb's, can really lie inside a wide gap, and make the real one narrower still."], "structure": {"cell": {"a": 8.283, "c": 23.654}, "sites": [["Rb", "3a", 0, 0, 0], ["Rb", "9e", 0.5, 0, 0], ["Dy", "9d", 0.5, 0, 0.5], ["Sc", "3b", 0, 0, 0.5], ["Se", "6c", 0, 0, 0.2329], ["Se", "18h", 0.1617, 0.8383, 0.5645]], "relaxed_in": "r²SCAN+rVV10", "starting_structure": "a calculated one from the Alexandria database"}, "values": {"refractive_index_at_long_wavelengths": 2.3, "electronic_permittivity": 5.31, "refractive_index_at_589_nm": 2.47, "refractive_index_at_589_nm_by_polarisation": {"across c": 2.52, "along c": 2.35}, "birefringence_at_long_wavelengths": 0.119, "birefringence_at_589_nm": 0.173, "abbe_number": null, "onset_of_direct_absorption_at_1_per_μm_eV": 3.15, "onset_above_band_gap_eV": 0.6, "onset_of_direct_absorption_at_10_per_μm_eV": 3.42, "direct_absorption_at_589_nm_per_μm": 0, "efficiency_of_an_ideal_solar_cell_0.5_μm_thick_by_direct_absorption_percent": 4.1}, "ground_state": {"method": "r²SCAN+rVV10", "program": "our DFT code", "energy_above_hull_meV_per_atom": 7, "magnetic_order_without_4f_moments": "none"}, "notes_on_the_results": {"notes": ["Every transition is moved up by 0.53 eV, which makes the least direct gap 2.54 eV, as in HSE06. That is also its band gap. The calculated cell is nearly 4 copies of a smaller one, whose bands it folds together, so the least direct gap here may be an indirect gap of that smaller cell.", "The transition across r²SCAN+rVV10's least direct gap, at Γ in this cell's folded zone, is forbidden or nearly so: its Kane energy 2|p|²/m is under 0.01 eV. The first transition at that point whose mean Kane energy is 1 eV or more lies 0.83 eV higher.", "Direct absorption that is under 1 per μm, but can still matter in a thick piece, begins at the least direct gap of 2.54 eV.", "Some polarisation reaches 1 per μm at 3.03 eV, and at 3.31 eV all of them do, a spread of 0.29 eV. By axis, it is first reached at 3.03 eV across c and 3.31 eV along c.", "Up to 10 eV, the mean ε₂, smoothed by 0.1 eV, has peaks of 7.7 at 3.8 eV, 4.9 at 4.7 eV and 7.1 at 6.7 eV.", "The mean index rises by 0.1539 from 656 to 486 nm, for an Abbe number of 9.5, which doesn't count, since the crystal absorbs at or near those wavelengths.", "Sunlight (AM1.5G) offers 5.7 mA/cm² above the band gap of 2.54 eV, of which a film 500 nm thick on a mirror, with no reflection at its front, absorbs 2.0. With only the radiative loss of a perfect absorber with that gap, a film's efficiency would be 4.1%."]}, "run_times": {"this_property": ["Our DFT code, HSE06 single point with band energies (16 atoms, 25 k-points, bands at 3 k-points): 2.3 min on 16 vCPUs (Intel Xeon).", "Our DFT code, r²SCAN+rVV10 single point with independent-particle optics (16 atoms, 50 k-points, 207 bands, k·p interpolation between the k-points): 60 s on 4 vCPUs (AMD EPYC).", "Our DFT code, r²SCAN+rVV10 single point with independent-particle optics (16 atoms, 50 k-points, 1 k-point for the optics, 50 empty bands): 32 s on 4 vCPUs (AMD EPYC).", "Together these used 43 vCPU-minutes."]}}